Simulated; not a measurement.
{"formula": "TiSnO3", "space_group": "R-3", "property": "point defect", "of": {"defect": "interstitial H"}, "method": {"name": "HSE06 supercell at one k-point, with the atoms held where r²SCAN+rVV10 left them after a search in PBEsol, and corrected for its size", "program": "VASP 6.6.1, with our DFT code for the band gap and the permittivities, and pydefect 0.10.1 for the correction", "known_error": "Hydrogen's levels were 0.09 eV from measured ones on average in eight semiconductors."}, "notes": ["Charges from +1 to −1 were calculated, in a supercell of 60 atoms whose images lie 10.1 Å apart. There, at one mean-value k-point, away from Γ, VASP relaxed ten defect structures with PBEsol, and then, with r²SCAN+rVV10, the best at each charge that the defect held. A relaxation stops, often at its first step in the second functional, once it is predicted to gain under 4 meV more in the first or 8 meV in the second, and that gain is counted. One that runs out of steps may have up to 50 meV left. The size correction (after Kumagai and Oba) uses a static permittivity of 10 to 30 by axis.", "VASP then ran HSE06 on three of the defect's structures and on the perfect cell, with the atoms held. Those are the states that were stable in r²SCAN or might become so, and the hybrid hasn't tested any other charge. The valence-band top is the perfect cell's highest level, moved by r²SCAN's step from its k-point to the true top, and the gap of 1.9 eV is HSE06's by our DFT code. These values leave out spin–orbit coupling, which hardly changes the ground state's gap.", "Only its likeliest places were calculated, so a lower one may have been missed. Only the nearest neighbours are listed, so longer bonds may be left out.", "The remaining notes are on the crystal's structure and ground state.", "The gap in r²SCAN+rVV10 is typically 20 to 30% too narrow, by our tests."], "structure": {"cell": {"a": 5.061, "c": 20.541}, "sites": [["Ti", "6c", 0, 0, 0.1701], ["Sn", "6c", 0, 0, 0.393], ["O", "18f", 0.0012, 0.3554, 0.5519]], "relaxed_in": "r²SCAN+rVV10", "starting_structure": "a calculated one from the Materials Project"}, "values": {"host_band_gap_eV": 1.89, "stable_charges": [1, 0, -1], "transition_levels": [{"charges": "+1/0", "above_valence_band_eV": 1.28, "below_conduction_band_eV": 0.61}, {"charges": "0/-1", "above_valence_band_eV": 1.7, "below_conduction_band_eV": 0.19}]}, "ground_state": {"method": "r²SCAN+rVV10", "program": "our DFT code", "energy_above_hull_meV_per_atom": 27, "magnetic_order": "none"}, "notes_on_the_results": {"notes": ["As the Fermi level rises through the gap, the defect's charge goes from +1 to 0, then −1. (+1/0) lies 1.28 eV above the valence-band top and 0.61 eV below the conduction-band bottom. (0/−1) lies 1.70 eV above the valence-band top and 0.19 eV below the conduction-band bottom.", "Counting from the valence-band top, the study from r²SCAN+rVV10's energies, in the same gap, has (+1/−1) at 1.25 eV.", "At a charge of +1, it has 1 O at 0.98 Å. At a charge of 0, with one unpaired electron and 86% of the atoms' spin on two Ti, it has 1 O at 0.97 Å. At a charge of −1, it has 1 Sn at 1.87 Å."]}, "run_times": {"this_property": ["Our DFT code, r²SCAN single point, 2 runs (10 atoms): 6 s (81 k-points) and 10 s (256 k-points) on 4 vCPUs (AMD EPYC).", "Our DFT code, r²SCAN single point with band energies, 3 runs (10 atoms, 81 k-points): from 8 s (bands at 33 k-points) to 10 s (bands at 69 k-points) on 4 vCPUs (AMD EPYC), summing to 26 s.", "Our DFT code, HSE06 single point with band energies (10 atoms, 108 k-points, bands at 2 k-points): 52 s on 16 vCPUs (Intel Xeon).", "Our DFT code, r²SCAN single point with band energies (10 atoms, 196 k-points, bands at 4 k-points): 5 s on 4 vCPUs (AMD EPYC 9R45).", "Our DFT code, r²SCAN DFPT Γ-point phonons, permittivity and Born charges with their ground state (10 atoms, 108 k-points, further k-points of its own for the field's response): 67 s on 4 vCPUs (Intel Xeon 6975P-C).", "pydefect, finite-size charge corrections, 20 runs: 2 to 4 s each on 4 vCPUs (AMD EPYC), summing to 49 s.", "Its runs, timed or not, include those on the perfect crystal, and the semilocal search for the defect's structures."]}}